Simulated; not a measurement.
{"formula": "Pa2CHTe2", "space_group": "Ibam", "property": "magnetic ground state among collinear orders", "method": {"name": "r²SCAN", "program": "dft", "known_error": "On compounds of Ce, Yb and the actinides in our tests, it told rightly whether a magnet has a net moment or is an antiferromagnet in 29 of 41, and gave moments to 30 of 43 that have no magnetic order. Its competing phases and elements may have used any of our builds. Put on one zero, their energies agreed within 0.13 meV per atom in nine of ten, but about one magnetic run in fifty ended in another state."}, "notes": ["The moments are spins alone, and a site's is that within a sphere whose radius is about 0.4 of its atom's shortest bond.", "The values with spin–orbit coupling rest on a further run, with no atom moved and the spins started along c. All the others leave it out.", "The polarisation is averaged over about 0.1 eV.", "Few compounds of Pa have been made, so a missing competing phase is likelier than usual.", "A partly filled 5f shell has several states in r²SCAN, and a calculation can end in one that is up to 0.1 eV per atom above the lowest, with another gap and another ranking of the magnetic orders. In our tests, r²SCAN's volumes for metals with moments on uranium, plutonium or americium ran from 6% too small to 15% too large.", "r²SCAN can give a metal moments that are too large, or that the real one lacks, and can choose the wrong order."], "caution": "Some of these results are doubtful; see the notes after them.", "structure": {"cell": {"a": 5.766, "b": 14.921, "c": 5.806}, "sites": [["Pa", "8j", 0.2252, 0.0831, 0], ["C", "4a", 0, 0, 0.25], ["H", "4b", 0.5, 0, 0.25], ["Te", "8j", 0.233, 0.3238, 0]], "relaxed_in": "r²SCAN", "starting_structure": "a calculated one from the Alexandria database"}, "values": {"magnetic_order": "ferromagnetic", "kind_of_order_is_decided_in_this_method": false, "net_moment_μB_per_formula_unit": 1.0, "magnetisation_T": 0.093, "site_moments_μB": {"Pa": 0.36, "C": -0.05, "Te": -0.03}, "spin_polarisation_at_fermi_level_percent": 94, "with_spin_orbit": {"sizes_of_spin_moments_μB": {"Pa": 0.28}, "net_spin_moment_μB_per_formula_unit": 0.84}, "without_it_on_the_same_k_points": {"sizes_of_spin_moments_μB": {"Pa": 0.36}, "net_spin_moment_μB_per_formula_unit": 1.0}, "list_of_orders": [{"order": "parallel spins", "energy_meV_per_magnetic_atom": 0}, {"order": "spins opposed in none of the Pa–Pa pairs at 3.59 Å, none at 3.82 Å, 2/3 at 5.76 Å and all at 7.47 Å", "energy_meV_per_magnetic_atom": 2.0}, {"order": "spins opposed in none of the Pa–Pa pairs at 3.59 Å, all at 3.82 Å, 1/3 at 5.76 Å and all at 7.47 Å", "energy_meV_per_magnetic_atom": 15.4}, {"order": "spins opposed in none of the Pa–Pa pairs at 3.59 Å, all at 3.82 Å, 1/3 at 5.76 Å and none at 7.47 Å", "energy_meV_per_magnetic_atom": 16.3}]}, "ground_state": {"method": "r²SCAN", "program": "dft", "energy_above_hull_meV_per_atom": 13}, "notes_on_the_results": {"notes": ["By their coarse meshes of k-points, the list's energies can be several meV off.", "The moments on protactinium are the spins alone, without the orbital moment, which opposes the spin and is usually as large or larger. The real moments on protactinium, and their order, may be quite different, and in many such metals they vanish.", "The magnetic order is undecided, since the lowest states are too close to rank with confidence. One of them has opposed spins and no net moment, and the values are for another. The pairs that Te bridges at over 140° are Pa–Te–Pa at 7.47 Å (177°).", "This is the lowest state found from 13 collinear starts. The list's distances and energies, per Pa, are from rougher runs with fewer k-points, on the structure relaxed from parallel spins. With the full k-points, and relaxed only where that promised a gain, the best other state lies 2.1 meV per Pa higher. The list leaves out further states, from +23 up.", "The minority spin has a gap of 0.53 eV, with the Fermi level within 0.05 eV of its upper edge. DFT can miss strong correlation in the 5f bands of protactinium, so the real states at the Fermi level may be quite different.", "Spin–orbit coupling takes the ground state's density of states at the Fermi level from 0.49 to 0.65 per eV per atom. So large a change may come from a sharp peak, and is then unreliable."]}}